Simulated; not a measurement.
{"formula": "Bi3SCl7", "space_group": "P3m1", "property": "band gap", "method": {"name": "HSE06, without phonons or spin–orbit coupling, but for the values that name the coupling", "program": "dft", "known_error": "In our tests on 56 compounds of Tl, Pb or Bi, HSE06 without spin–orbit coupling missed the measured gap by 0.5 eV on average, and was usually too wide."}, "notes": ["The change that spin–orbit coupling makes to the gap is from HSE06 made self-consistent with it.", "In our tests on 16 gaps under 4 eV, HSE06 with the coupling was 0.2 eV narrower than measured on average, and it can be 1 eV narrower in an ionic crystal."], "structure": {"cell": {"a": 7.978, "c": 5.975}, "sites": [["Bi", "3d", 0.1621, 0.8379, 0], ["S", "1a", 0, 0, 0.2503], ["Cl", "1b", "1/3", "2/3", 0.7167], ["Cl", "3d", 0.4981, 0.5019, 0.2451], ["Cl", "3d", 0.8371, 0.1629, 0.7396]], "relaxed_in": "r²SCAN+rVV10", "starting_structure": "a calculated one from the Alexandria database"}, "values": {"band_gap_eV": 3.34, "gap_type": "indirect", "valence_top_at": "K", "conduction_bottom_at": "A", "least_direct_gap_eV": 3.61, "least_direct_gap_at": "A", "band_gap_with_spin_orbit_eV": 2.58, "least_direct_gap_with_spin_orbit_eV": 2.85}, "ground_state": {"method": "r²SCAN+rVV10", "program": "dft", "energy_above_hull_meV_per_atom": 43, "band_gap_eV": 2.83, "band_gap_with_spin_orbit_eV": 2.12, "magnetic_order": "none"}, "run_times": {"this_property": ["HSE06 single point with band energies, 2 runs (11 atoms): 12 s (18 k-points, bands at 1 k-point) and 27 s (36 k-points, bands at 2 k-points) on 16 vCPUs (AMD EPYC).", "HSE06+SOC single point with band energies (11 atoms, 18 k-points, bands at 1 k-point): 91 s on 16 vCPUs (AMD EPYC).", "Together these used 35 vCPU-minutes."]}}